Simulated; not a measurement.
{"formula": "C8H16F4O2Te", "space_group": "P-1", "property": "spin–orbit splittings at the band edges", "method": {"name": "r²SCAN with spin–orbit coupling", "program": "dft", "known_error": "In our tests on 11 semiconductors with no atom heavier than tellurium, r²SCAN's split-off energies were typically 5% under the measured ones (in Carrier and Wei, arXiv:cond-mat/0403409), while its gaps are usually too narrow, and its spin splittings have had only one test against measurement (Sakano et al., arXiv:1205.3005)."}, "notes": ["The bands, and so the gap, were made self-consistent with spin–orbit coupling, with no atom moved.", "The crystal has an inversion, which with time reversal keeps every level twofold, so no band's spins are split.", "Coordinates of k are in the reciprocal axes of the conventional cell.", "The remaining notes are on the crystal's structure and ground state.", "In a crystal of molecules, the gap in r²SCAN+rVV10 was typically 35 to 45% narrower than by G₀W₀ in our tests.", "With spin–orbit coupling a gap in r²SCAN+rVV10 is usually too narrow, so it needn't be nearer the real one than the gap without."], "values": {"r²SCAN_gap_without_the_coupling_eV": 4.77, "r²SCAN_gap_with_the_coupling_eV": 4.65, "valence_top_at": "Γ", "conduction_bottom_at": "zone-boundary point k = (0.5, 0, −0.5)", "valence_spin_splitting_meV": 0, "valence_spin_splitting_coefficient_α_eV_Å": 0, "conduction_spin_splitting_meV": 0, "conduction_spin_splitting_coefficient_α_eV_Å": 0}, "structure": {"cell": {"a": 6.655, "b": 8.971, "c": 10.247, "alpha": 109.12, "beta": 99.54, "gamma": 103.15}, "sites": [["C", "2i", 0.0547, 0.2003, 0.4204], ["C", "2i", 0.0599, 0.3863, 0.6535], ["C", "2i", 0.0926, 0.7533, 0.4808], ["C", "2i", 0.2167, 0.8875, 0.1677], ["C", "2i", 0.237, 0.8124, 0.0161], ["C", "2i", 0.2798, 0.3063, 0.5136], ["C", "2i", 0.4155, 0.8774, 0.2595], ["C", "2i", 0.4176, 0.0892, 0.8199], ["H", "2i", 0.0191, 0.3918, 0.7532], ["H", "2i", 0.0191, 0.227, 0.3241], ["H", "2i", 0.0392, 0.0687, 0.3868], ["H", "2i", 0.0772, 0.507, 0.6444], ["H", "2i", 0.0673, 0.8197, 0.1796], ["H", "2i", 0.1651, 0.8583, 0.4547], ["H", "2i", 0.1547, 0.6793, 0.9662], ["H", "2i", 0.1835, 0.8742, 0.9478], ["H", "2i", 0.221, 1.0161, 0.193], ["H", "2i", 0.2207, 0.7149, 0.5283], ["H", "2i", 0.2916, 0.1465, 0.8068], ["H", "2i", 0.332, 0.4189, 0.4924], ["H", "2i", 0.4014, 0.2431, 0.5042], ["H", "2i", 0.3487, 0.9568, 0.7926], ["H", "2i", 0.3903, 0.7545, 0.2635], ["H", "2i", 0.4632, 0.9692, 0.3688], ["O", "2i", 0.2614, 0.3516, 0.6588], ["O", "2i", 0.4654, 0.8373, 0.0298], ["Te", "2i", 0.4459, 0.3809, 0.14], ["F", "2i", 0.2009, 0.1948, 0.0683], ["F", "2i", 0.2734, 0.4437, 0.9987], ["F", "2i", 0.2935, 0.4824, 0.2664], ["F", "2i", 0.476, 0.7161, 0.7199]], "relaxed_in": "r²SCAN+rVV10", "starting_structure": "a measured one from the Crystallography Open Database"}, "ground_state": {"method": "r²SCAN+rVV10", "program": "dft", "energy_above_hull_meV_per_atom": 155, "magnetic_order": "none"}, "notes_on_the_results": {"notes": ["Without the coupling, neither edge is a threefold level that lies clear of the other bands, so no split-off energy is given.", "The remaining notes are on the crystal's structure and ground state.", "Its volume ends 9% smaller than in the measured structure from which it began. The calculation leaves out thermal and zero-point expansion."]}, "run_times": {"this_property": ["r²SCAN single point, 2 runs (62 atoms): 7 s (24 k-points) and 12 s (80 k-points) on 16 vCPUs (AMD EPYC).", "r²SCAN single point with band energies, 2 runs (62 atoms, 24 k-points): 16 s (bands at 91 k-points) and 35 s (bands at 15 k-points) on 16 vCPUs.", "r²SCAN+SOC single point with band energies (62 atoms, 24 k-points, with a search for the band edges over many further k-points): 44 s on 16 vCPUs (Intel Xeon).", "Together these used 30 vCPU-minutes."]}}